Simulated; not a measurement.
{"formula": "C9H7ClN2S2", "space_group": "P2_1", "property": "relaxed structure and formation energy", "method": {"name": "r²SCAN+rVV10", "program": "dft", "known_error": "On molecular and organic crystals with hydrogen in our tests, none with a Hubbard U, it put 14 formation energies 0.1 eV per atom below their measured enthalpies, and made volumes 5% too small, on average. Its competing phases and elements may have used any of our builds. Put on one zero, their energies agreed within 0.13 meV per atom in nine of ten, but about one magnetic run in fifty ended in another state."}, "notes": ["A learned potential took the relaxation's first steps, and DFT finished it. No distortion of lower symmetry was looked for, except any that an order of spins or orbitals brings, so the crystal may be unstable against one.", "The hull is built from a list of measured and predicted phases of these elements, in the same method. Most of those were relaxed by a learned potential and then loosely by DFT, which in a few left the potential's cell as it was.", "The formation energy leaves out zero-point energy, which matters with so much hydrogen.", "The cohesive energy is relative to free atoms, and not to free molecules.", "An organic compound can lie far above the hull and still keep, since its bonds change only over high barriers.", "The groups are judged by their atoms' distances, and leave out bonds to metals.", "A label such as C1 counts that element's sites, in the structure's order.", "The formation energy is relative to graphite, H₂ molecules, N₂ molecules, orthorhombic S₈ and Cl₂ molecules.", "Our list of phases has no other structure of this formula, so none was compared."], "caution": "Some of these results are doubtful; see the notes after them.", "values": {"formation_energy_eV_per_atom": 0.04, "energy_above_hull_meV_per_atom": 323, "cohesive_energy_eV_per_atom": 4.85, "band_gap_eV": 1.86, "gap_is_direct": false, "least_direct_gap_eV": 1.88, "density_g_per_cm3": 1.61, "volume_Å3_per_atom": 11.89, "magnetic_order": "none", "covalent_groups_of_non_metals_per_formula_unit": {"C9H7ClN2S2": 1}, "dimensions_of_bonding": 0, "is_polar": true, "nearest_neighbours_Å": {"C–H": 1.08, "C–N": 1.29, "C–C": 1.37, "C–Cl": 1.71, "C–S": 1.72}, "neighbours": {"C1": "2 N at 1.31 and 1.37 Å (129° apart) and 1 S at 1.74 Å", "C2 and C3": "1 H at 1.08 to 1.09 Å, 1 N at 1.29 to 1.36 Å and 1 C at 1.37 to 1.42 Å (N–C–C 117 to 122°)", "C4 and C7": "2 C at 1.37 to 1.49 Å (127 to 129° apart) and 1 S at 1.72 to 1.73 Å", "C5 and C9": "1 H at 1.08 Å and 2 C at 1.37 to 1.41 Å (C–C–C 111 to 113°)", "C6": "1 C at 1.37 Å, 1 Cl at 1.71 Å and 1 S at 1.72 Å", "C8": "3 H at 1.09 Å and 1 C at 1.49 Å", "H1, H2, H3, H4, H5, H6 and H7": "1 C at 1.08 to 1.09 Å", "N1 and N2": "2 C at 1.29 to 1.37 Å (110 to 118° apart)", "S1 and S2": "2 C at 1.72 to 1.74 Å (90 to 91° apart)", "Cl": "1 C at 1.71 Å"}, "lowest_mixture_of_other_formulas": [{"formula": "C", "share_of_atoms": 0.429}, {"formula": "NH4Cl", "space_group": "P-43m", "share_of_atoms": 0.286, "formation_energy_eV_per_atom": -0.706, "structure_is_from": "the Materials Project"}, {"formula": "(NH4)2S5", "space_group": "P2_1/c", "share_of_atoms": 0.268, "formation_energy_eV_per_atom": -0.3, "structure_is_from": "the Materials Project"}, {"formula": "N2", "space_group": "P4_2/mnm", "share_of_atoms": 0.012, "formation_energy_eV_per_atom": -0.047, "structure_is_from": "the Materials Project"}, {"formula": "S", "share_of_atoms": 0.006}], "energy_above_that_mixture_meV_per_atom": 323}, "measured": ["Measured at 298 K: a = 3.947 Å, b = 23.281 Å, c = 6.038 Å and β = 104.21° (Acta Crystallographica E, 2007; COD 2214172). The relaxed volume is 7.2% smaller. In the measured cell, the relaxed fractional coordinates put every atom but H within 0.24 Å of its measured place, and every H within 0.32 Å. A measured place of H is often rough, above all where it was found with X-rays, which hardly see H and put it too near the atom that it is bonded to. One C atom's nearest C in the measured crystal lies at 1.34 Å, and in the relaxed one those two lie 1.37 Å apart. Either the calculation or the measurement may be at fault, since published coordinates are often much less sure than the cell.", "Measured: volume 12.81 Å³/atom (298 K, diffraction)."], "structure": {"cell": {"a": 3.802, "b": 22.771, "c": 5.917, "beta": 102.98}, "sites": [["C", "2a", 0.0102, 0, 0.2033], ["C", "2a", 0.2625, 0.0865, 0.1967], ["C", "2a", 0.2683, 0.4357, 0.0753], ["C", "2a", 0.291, 0.0842, 0.4321], ["C", "2a", 0.2653, 0.8092, 0.5946], ["C", "2a", 0.2855, 0.7837, 0.8073], ["C", "2a", 0.4407, 0.3818, 0.1556], ["C", "2a", 0.4562, 0.1277, 0.6121], ["C", "2a", 0.4225, 0.8654, 0.6166], ["H", "2a", 0.139, 0.7883, 0.4326], ["H", "2a", 0.2398, 0.4674, 0.2086], ["H", "2a", 0.255, 0.1477, 0.6945], ["H", "2a", 0.3674, 0.1225, 0.1119], ["H", "2a", 0.3392, 0.6071, 0.2509], ["H", "2a", 0.4379, 0.8936, 0.4716], ["H", "2a", 0.4173, 0.6627, 0.4678], ["N", "2a", 0.1047, 0.0401, 0.0684], ["N", "2a", 0.1547, 0.447, 0.8568], ["S", "2a", 0.1144, 0.0184, 0.4959], ["S", "2a", 0.5052, 0.3271, 0.9649], ["Cl", "2a", 0.1271, 0.7158, 0.8563]], "relaxed_in": "r²SCAN+rVV10", "before_relaxation": {"source": "a measured one from the Crystallography Open Database", "space_group": "P2_1", "cell": {"a": 3.947, "b": 23.281, "c": 6.038, "beta": 104.21}, "sites": [["C", "2a", 0.0034, 0, 0.2061], ["C", "2a", 0.2361, 0.0851, 0.2032], ["C", "2a", 0.2596, 0.4358, 0.0663], ["C", "2a", 0.2681, 0.0827, 0.4303], ["C", "2a", 0.301, 0.8097, 0.6111], ["C", "2a", 0.3287, 0.7852, 0.8165], ["C", "2a", 0.4228, 0.382, 0.1493], ["C", "2a", 0.4257, 0.1258, 0.61], ["C", "2a", 0.4437, 0.8652, 0.631], ["H", "2a", 0.1995, 0.7919, 0.4726], ["H", "2a", 0.2333, 0.4636, 0.1714], ["H", "2a", 0.2463, 0.1416, 0.6742], ["H", "2a", 0.3129, 0.1168, 0.1359], ["H", "2a", 0.4008, 0.6074, 0.2718], ["H", "2a", 0.4465, 0.8883, 0.5059], ["H", "2a", 0.4674, 0.656, 0.4571], ["N", "2a", 0.0867, 0.0391, 0.0751], ["N", "2a", 0.1513, 0.4465, 0.8556], ["S", "2a", 0.1058, 0.0178, 0.4929], ["S", "2a", 0.4723, 0.3287, 0.9601], ["Cl", "2a", 0.187, 0.7183, 0.8688]]}}, "notes_on_the_results": {"notes": ["Its volume ends 7% smaller than in the measured structure from which it began. The calculation leaves out thermal and zero-point expansion.", "The strongest bonds, judged by their lengths, form separate C₉H₇N₂S₂Cl groups, and the shortest contact between those is H–H at 2.48 Å. Between atoms other than H it is C–Cl at 3.28 Å.", "No moments survive from a start with parallel spins.", "The band gap is indirect, from a point near k = (0.44, 0, −0.21) to the zone-boundary point k = (0.5, 0, 0). At their nearest, the two edges' k-points lie 0.27 Å⁻¹ apart. The least direct gap lies at the zone-boundary point k = (0.5, 0, 0). Here k is in the reciprocal axes of the conventional cell.", "In our tests on crystals of molecules, so narrow a gap in r²SCAN+rVV10 was typically 25 to 40% narrower than HSE06's, which may itself be too narrow."]}, "run_times": {"relaxation_and_ground_state": ["The learned potential PET-MAD, first guess at the structure, which DFT may not use (42 atoms): 25 s on 4 vCPUs (AMD EPYC).", "r²SCAN+rVV10 single point (42 atoms, 20 k-points, spin-polarised): 16 s on 16 vCPUs (AMD EPYC).", "r²SCAN+rVV10 relaxation, 3 runs (42 atoms): from 11 s (21 k-points, 2 steps) to 37 s (20 k-points, 14 steps) on 16 vCPUs (AMD EPYC), summing to 75 s.", "r²SCAN+rVV10 single point with band energies, 3 runs (42 atoms, 21 k-points): from 17 s (bands at 28 k-points) to 30 s (bands at 92 k-points) on 16 vCPUs (AMD EPYC), summing to 64 s.", "Together these used 43 vCPU-minutes."]}}